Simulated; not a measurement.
{"formula": "Fr5TlCl6", "space_group": "C2/m", "property": "relaxed structure and formation energy", "method": {"name": "r²SCAN+rVV10", "program": "our DFT code", "known_error": "On compounds with a large volume per atom in our tests, it missed measured formation enthalpies by 0.06 eV per atom and volumes by 1.7% on average."}, "notes": ["A learned potential took the relaxation's first steps, and DFT finished it. No distortion of lower symmetry was looked for, except any that an order of spins or orbitals brings, so the crystal may be unstable against one.", "The values with spin–orbit coupling rest on a further run, with no atom moved. All the others leave it out. In our tests on six compounds, our DFT code and VASP differed by 0.01 eV per atom on average in the coupling's effect on the formation energy.", "The hull is built from a list of measured and predicted phases of these elements, in the same method. Most of those were relaxed by a learned potential and then loosely by DFT, which in a few left the potential's cell as it was.", "A label such as Fr1 counts that element's sites, in the structure's order.", "The formation energy is relative to bcc Fr (a calculated form, as the solid has never been made), hcp Tl and Cl₂ molecules.", "Our list of phases has no other structure of this formula, so none was compared.", "Nearly all the compounds of Fr from which the hull is built are copies of like elements' compounds, so a missing competing phase is likelier than usual.", "Francium has no stable isotope, so this crystal is radioactive.", "Without spin–orbit coupling, the gap in r²SCAN+rVV10 of a halide of Tl or Pb is typically about 10% too narrow.", "With spin–orbit coupling a gap in r²SCAN+rVV10 is usually too narrow, so it needn't be nearer the real one than the gap without."], "values": {"formation_energy_eV_per_atom": -2.037, "energy_above_hull_meV_per_atom": 54, "band_gap_eV": 4.67, "gap_is_direct": false, "least_direct_gap_eV": 4.8, "density_g_per_cm3": 5.07, "volume_Å3_per_atom": 41.79, "magnetic_order": "none", "formation_energy_with_spin_orbit_eV_per_atom": -2.023, "band_gap_with_spin_orbit_eV": 4.5, "least_direct_gap_with_spin_orbit_eV": 4.5, "dimensions_of_bonding": 3, "is_polar": false, "nearest_neighbours_Å": {"Tl–Cl": 3.27, "Fr–Cl": 3.47}, "neighbours": {"Fr1": "6 Cl (4 at 3.47 and 2 at 3.64 Å) [FrCl₆ octahedron, angles 83 to 97°]", "Fr2": "6 Cl (2 at 3.47, 2 at 3.48 and 2 at 3.61 Å) [FrCl₆ octahedron, angles 83 to 94°]", "Fr3": "6 Cl (2 at 3.49 and 4 at 3.50 Å) [FrCl₆ octahedron, angles 83 to 93°]", "Tl": "6 Cl (4 at 3.27 and 2 at 3.31 Å) [TlCl₆ octahedron]", "Cl1": "1 Tl at 3.31 Å and 5 Fr (2 at 3.48, 2 at 3.50 and 1 at 3.64 Å)", "Cl2": "1 Tl at 3.27 Å and 5 Fr at 3.47 to 3.61 Å"}, "lowest_mixture_of_other_formulas": [{"formula": "FrCl", "space_group": "Pm-3m", "share_of_atoms": 0.833, "formation_energy_eV_per_atom": -2.266, "structure_is_by_analogy": true}, {"formula": "TlCl", "space_group": "Pm-3m", "share_of_atoms": 0.167, "formation_energy_eV_per_atom": -1.214, "structure_is_from": "the Materials Project"}], "energy_above_that_mixture_meV_per_atom": 54}, "structure": {"cell": {"a": 8.52, "b": 14.722, "c": 8.487, "beta": 109.55}, "sites": [["Fr", "2a", 0, 0, 0], ["Fr", "4g", 0, 0.328, 0], ["Fr", "4h", 0, 0.1648, 0.5], ["Tl", "2d", 0, 0.5, 0.5], ["Cl", "4i", 0.2687, 0, 0.7446], ["Cl", "8j", 0.2351, 0.3431, 0.7368]], "relaxed_in": "r²SCAN+rVV10", "before_relaxation": {"source": "a guess, made by putting other elements into another crystal's structure, with its cell estimated from like compounds, by learned potentials and a fit to DFT's volumes", "space_group": "C2/m", "cell": {"a": 8.615, "b": 14.916, "c": 8.595, "beta": 109.55}, "sites": [["Fr", "2a", 0, 0, 0], ["Fr", "4g", 0, 0.3301, 0], ["Fr", "4h", 0, 0.1657, 0.5], ["Tl", "2d", 0, 0.5, 0.5], ["Cl", "4i", 0.2641, 0, 0.7437], ["Cl", "8j", 0.2385, 0.3413, 0.7402]]}}, "notes_on_the_results": {"notes": ["The relaxed crystal is itself among the listed phases, one built by analogy with a form of Cs₅TlCl₆.", "No moments survive from a start with parallel spins.", "The band gap is indirect, from the zone-boundary point k = (0, 0, 0.5) to Γ. The least direct gap lies at a point near k = (0.2, 0, −0.1). Here k is in the reciprocal axes of the conventional cell."]}, "run_times": {"relaxation_and_ground_state": ["The learned potential PET-MAD, first guess at the structure, which DFT may not use (12 atoms): 11 s on 4 vCPUs (Intel Xeon).", "Our DFT code, r²SCAN+rVV10 single point, 2 runs (12 atoms): 42 s (18 k-points) and 1.7 min (3×3×3 k-mesh, spin-polarised) on 4 vCPUs (Intel Xeon).", "Our DFT code, r²SCAN+rVV10 relaxation, 2 runs (12 atoms): 30 s (100 k-points, 2 steps) and 76 s (3×3×3 k-mesh, 8 steps) on 16 vCPUs (Intel Xeon).", "Our DFT code, r²SCAN+rVV10 single point with band energies, 3 runs (12 atoms, 3×3×3 k-mesh): from 12 s (bands at 37 k-points) to 23 s (bands at 27 k-points) on 16 vCPUs, summing to 50 s.", "Our DFT code, r²SCAN+rVV10 single point with band energies (12 atoms, 3×3×3 k-mesh, bands at 10 k-points): 48 s on 4 vCPUs (Intel Xeon).", "Our DFT code, r²SCAN+rVV10+SOC single point with band energies, 2 runs (12 atoms, 18 k-points): 62 s (bands at 12 k-points) and 21 min (with a search for the band edges over many further k-points) on 16 vCPUs (Intel Xeon).", "Together these used 6.9 vCPU-hours."]}}